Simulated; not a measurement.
{"formula": "Rb3EuSi2O7", "space_group": "P6_3/mmc", "property": "Bader charges", "method": {"name": "r²SCAN, with Bader's analysis of the density", "program": "our DFT code", "known_error": "In our tests on over 100 crystals, our DFT code's and VASP's mean charges of an element differed by 0.01 e in the median, and by about 0.3 e at most, in perchlorates, where our DFT code's match a calculation with all the electrons."}, "notes": ["Sites are numbered by element in the order of the structure's list, and are given only where an element's atoms differ by 0.05 e or more.", "A Bader charge is not an oxidation state: in a salt it's usually smaller, and in an alloy it also counts how the atoms share the space.", "Our own script averages the atoms' charges, and gives any maximum of the density on a bond between two like atoms of a non-metal or metalloid to those atoms.", "The remaining notes are on the crystal's structure and ground state.", "r²SCAN puts Eu's filled 4f levels too high, which narrows the gap of a compound of divalent Eu or closes it, and its volume can be 5% too small. It also binds trivalent Eu too weakly, by about 0.6 eV for each Eu atom beyond its usual error, in our test against measurement.", "Beside the open 4f shell of trivalent Ce, Eu or Yb, the gap in r²SCAN usually opens at the 4f levels, and was 4 to 8 times too narrow in our tests on five oxides.", "r²SCAN can choose the wrong magnetic order, or give one to a crystal that really has none."], "caution": "The crystal's structure or ground state is in some doubt; see the notes after the results.", "structure": {"cell": {"a": 5.932, "c": 14.217}, "sites": [["Rb", "2b", 0, 0, 0.25], ["Rb", "4f", "1/3", "2/3", 0.5958], ["Eu", "2a", 0, 0, 0], ["Si", "4f", "1/3", "2/3", 0.1328], ["O", "2c", "1/3", "2/3", 0.25], ["O", "12k", 0.1831, 0.3662, 0.0967]], "relaxed_in": "r²SCAN", "starting_structure": "a guess, made by putting other elements into another crystal's structure, and relaxing or resizing it with learned potentials"}, "values": {"mean_charges_e": {"Rb": 0.85, "Eu": 2.16, "Si": 3.31, "O": -1.62}, "charges_of_unlike_sites_e": {"O1": -1.72, "O2": -1.6}, "mean_basin_volumes_Å3": {"Rb": 24.9, "Eu": 15.1, "Si": 2.8, "O": 16.7}}, "ground_state": {"method": "r²SCAN", "program": "our DFT code", "energy_above_hull_meV_per_atom": 0, "magnetic_order": "ferromagnetic", "kind_of_order_is_decided_in_this_method": false}, "notes_on_the_results": {"notes": ["The remaining notes are on the crystal's structure and ground state.", "Its Eu has a moment of about 6 μB, which marks it as trivalent, or nearly so. The real trivalent ion has no moment in its ground state, since its orbital moment, which is left out here, cancels its spin. r²SCAN also puts its one empty majority-spin 4f level at or just above the Fermi level, which closes any real gap or makes it far too narrow.", "The magnetic order is undecided, since the lowest states are too close to rank with confidence.", "The gap depends on the order: in r²SCAN and on the same k-points, another state, with opposed spins and no net moment, has a gap that is 0.07 eV wider."]}, "run_times": {"this_property": ["Our DFT code, r²SCAN single point with Bader charges (26 atoms, 147 k-points, spin-polarised): 20 s on 16 vCPUs (AMD EPYC)."]}}